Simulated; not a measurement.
{"formula": "Ba4PtO6", "space_group": "R-3c", "property": "electric field gradients and quadrupole couplings", "method": {"name": "r²SCAN", "program": "dft", "known_error": "In our tests on 74 crystals, 83 quadrupole couplings of various elements lay typically 10% from the measured ones, and within 25% four times in five, though small ones can be far off."}, "notes": ["The gradients are for atoms at rest. Vzz is the tensor's principal value of largest size. A coupling is the size of eQVzz/h, for the isotope's tabulated quadrupole moment Q (Stone, IAEA, INDC(NDS)-0833, 2021). A site's number counts its element's sites in the structure's order.", "Spin–orbit coupling is left out, which can move the gradients at and beside Pt. In our tests it moved some heavy elements' by next to nothing, and Bi's in Bi₂Se₃ by over half.", "The remaining notes are on the crystal's structure and ground state.", "In our tests on compounds of Rh, Ir, Pd, Pt or Au with oxygen or a halogen, the gap in r²SCAN was typically 30 to 50% narrower than HSE06's, which may itself be too wide."], "values": {"sites": {"Ba1": {"Vzz_1e21_V_per_m2": -40.8, "asymmetry": 0.0, "isotope": "137Ba", "quadrupole_coupling_size_MHz": 233, "highest_NQR_line_MHz": 117}, "Ba2": {"Vzz_1e21_V_per_m2": -18.9, "asymmetry": 0.24, "isotope": "137Ba", "quadrupole_coupling_size_MHz": 108, "highest_NQR_line_MHz": 54.5}, "Pt": {"Vzz_1e21_V_per_m2": null}, "O": {"Vzz_1e21_V_per_m2": 13.1, "asymmetry": 0.15, "Vzz_axis": "towards a neighbouring Pt", "isotope": "17O", "quadrupole_coupling_size_MHz": 8.14, "highest_NQR_line_MHz": 2.43}}}, "structure": {"cell": {"a": 10.242, "c": 12.705}, "sites": [["Ba", "6a", 0, 0, 0.25], ["Ba", "18e", 0.3688, 0, 0.25], ["Pt", "6b", 0, 0, 0], ["O", "36f", 0.0217, 0.1769, 0.4057]], "relaxed_in": "r²SCAN", "starting_structure": "a measured one from the Crystallography Open Database"}, "ground_state": {"method": "r²SCAN", "program": "dft", "energy_above_hull_meV_per_atom": 0, "magnetic_order": "none"}, "notes_on_the_results": {"notes": ["In 10²¹ V/m², Vzz comes out as +0.86 (asymmetry 0.00) at Pt. That isn't given as a value, since it's what is left of large parts that cancel, on which our codes have disagreed.", "By Löwdin's projections, O's p orbital along the axis of Vzz holds 1.45 electrons, and the two across it 1.75 each on average. These counts move charge from anions to cations, so they compare only between sites with like neighbours, and to about 0.03 electron. They can explain a change of tens of percent in a gradient, but no smaller one."]}, "run_times": {"this_property": ["r²SCAN single point with electric field gradients (22 atoms, 108 k-points): 22 s on 4 vCPUs (Intel Xeon).", "r²SCAN single point (22 atoms, 108 k-points): 25 s on 4 vCPUs (Intel Xeon).", "Together these used 3.1 vCPU-minutes."]}}